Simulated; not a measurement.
{"series": "Guests put into the same voids of amorphous Ru₅₀Zr₅₀", "what_changes": "the guest", "about": "These values are gathered from the members' own records, and the series may have further members that aren't given here. A pair of members is compared in the methods that have both. The methods disagree on it if two put it in opposite orders, each by more than any stated margin, and it's otherwise too close to tell if one is within that margin. Signs are counted likewise. A percentage is null where the mean size is within the margin. Agreement between methods doesn't show that they're right.", "quantities": [{"quantity": "the mean solution energy of an extra atom that was put into a void, against its element, in eV", "methods_and_checks": ["Plane-wave PAW DFT, on paths that a learned potential proposed, in cells of 100 to 120 atoms that learned potentials quenched. The other methods are single points on them, and PBEsol's and RPBE's are scaled to their own volumes. This missed its check. In 16 scored cases in glasses of metals alone, the main method's mean barrier was on average 48% from the measured activation energy of diffusion (Hahn et al., 1987; Dörner and Mehrer, 1991; Sharma et al., 1994; Faupel et al., 2003; Rigoni et al., 2024), and too low in all, where our mark was 20%. So these single hops' barriers and rates shouldn't be taken for those of long-range diffusion. Changes between guests in one glass were off by a mean of 0.18 eV, or 65% of their measured size, and 8 of the 8 over 0.3 eV had the right sign. Ag's mean barrier in CuZr was 32% over a doubtful measurement that we had set aside beforehand. No solution energy was checked. Sites differ, so in nitrides and carbides a case's mean solution energy has a standard error of about 0.24 eV (34% of its typical size), and its mean barrier one of 0.23 eV (18%). In other hosts those are 0.16 eV (26%) and 0.18 eV (16%)."], "members": [{"member": "Li", "note": "In 2 of 6 places it took a host atom's site.", "PBEsol": 0.47, "RPBE": 0.47}, {"member": "Be", "note": "In 1 of 6 places it took a host atom's site. Its record has doubts on 1 of 6 places.", "r²SCAN": -0.58, "PBEsol": -0.62, "RPBE": -0.58}, {"member": "B", "PBEsol": -0.81, "RPBE": -0.71}, {"member": "Na", "note": "In 3 of 6 places it took a host atom's site.", "r²SCAN": 1.93, "PBEsol": 1.97, "RPBE": 1.94}, {"member": "Mg", "note": "In 2 of 6 places it took a host atom's site. Its record has doubts on 1 of 6 places.", "r²SCAN": 0.49, "PBEsol": 0.41, "RPBE": 0.43}, {"member": "Al", "note": "In 1 of 6 places it took a host atom's site.", "r²SCAN": -0.75, "RPBE": -0.74}, {"member": "Si", "note": "In 2 of 6 places it took a host atom's site. Its record has doubts on 1 of 6 places.", "r²SCAN": -1.25, "PBEsol": -1.38, "RPBE": -1.18}, {"member": "P", "r²SCAN": -2.02, "PBEsol": -2.05, "RPBE": -1.76}, {"member": "K", "note": "In 3 of 6 places it took a host atom's site.", "r²SCAN": 3.86, "PBEsol": 3.74, "RPBE": 3.96}, {"member": "Ti", "note": "In 2 of 6 places it took a host atom's site. Its record has doubts on 1 of 6 places.", "PBEsol": -0.21}, {"member": "V", "note": "In 2 of 6 places it took a host atom's site. Its record has doubts on 1 of 6 places.", "r²SCAN": 0.19, "PBEsol": 0.19, "RPBE": 0.22}, {"member": "Cr"}, {"member": "Mn"}, {"member": "Fe"}, {"member": "Co"}, {"member": "Ni"}, {"member": "Cu", "note": "In 1 of 6 places it took a host atom's site.", "PBEsol": 0.05, "RPBE": 0.11}, {"member": "Zn", "note": "In 1 of 6 places it took a host atom's site.", "r²SCAN": -0.2, "RPBE": -0.14}, {"member": "Ga", "note": "In 1 of 6 places it took a host atom's site.", "r²SCAN": -0.7, "PBEsol": -0.79, "RPBE": -0.61}, {"member": "Ge", "note": "In 1 of 6 places it took a host atom's site.", "r²SCAN": -1.1, "PBEsol": -1.26, "RPBE": -0.99}, {"member": "Y", "note": "In 4 of 6 places it took a host atom's site.", "PBEsol": 0.63, "RPBE": 0.68}, {"member": "Zr", "note": "In 4 of 6 places it took a host atom's site. Its record has doubts on 1 of 6 places.", "r²SCAN": 0.06, "PBEsol": -0.08, "RPBE": 0.02}, {"member": "Nb", "note": "In 3 of 6 places it took a host atom's site. Its record has doubts on 1 of 6 places.", "r²SCAN": 0.48, "PBEsol": 0.46, "RPBE": 0.45}, {"member": "Mo", "note": "In 1 of 6 places it took a host atom's site. Its record has doubts on 1 of 6 places.", "r²SCAN": 0.87, "PBEsol": 0.7, "RPBE": 0.76}, {"member": "Ru", "note": "In 1 of 6 places it took a host atom's site.", "r²SCAN": -0.11, "PBEsol": -0.17, "RPBE": -0.14}, {"member": "Rh", "note": "In 2 of 6 places it took a host atom's site.", "r²SCAN": -0.73, "PBEsol": -0.75, "RPBE": -0.72}, {"member": "Pd", "note": "In 2 of 6 places it took a host atom's site.", "r²SCAN": -0.62, "PBEsol": -0.73, "RPBE": -0.65}, {"member": "Ag", "note": "In 1 of 6 places it took a host atom's site.", "RPBE": 0.49}, {"member": "In", "note": "In 5 of 6 places it took a host atom's site. Its record has doubts on 2 of 6 places.", "r²SCAN": 0.0, "PBEsol": -0.04}, {"member": "Sn", "note": "In 3 of 6 places it took a host atom's site. Its record has doubts on 1 of 6 places.", "r²SCAN": -0.39, "PBEsol": -0.43, "RPBE": -0.24}, {"member": "Sb", "note": "In 4 of 6 places it took a host atom's site.", "PBEsol": -0.41, "RPBE": -0.2}, {"member": "La", "note": "In 4 of 6 places it took a host atom's site.", "r²SCAN": 1.29, "PBEsol": 1.08, "RPBE": 1.2}, {"member": "Hf", "note": "In 2 of 6 places it took a host atom's site.", "r²SCAN": -0.33, "PBEsol": -0.41, "RPBE": -0.3}, {"member": "W", "note": "In 2 of 6 places it took a host atom's site. Its record has doubts on 1 of 6 places.", "r²SCAN": 1.13, "PBEsol": 0.97, "RPBE": 1.0}, {"member": "Re", "note": "In 1 of 6 places it took a host atom's site.", "r²SCAN": 0.65, "PBEsol": 0.57, "RPBE": 0.61}, {"member": "Ir", "note": "In 1 of 6 places it took a host atom's site.", "r²SCAN": -0.99, "PBEsol": -0.96, "RPBE": -0.95}, {"member": "Pt", "note": "In 1 of 6 places it took a host atom's site.", "r²SCAN": -1.54, "PBEsol": -1.48, "RPBE": -1.42}, {"member": "Au", "note": "In 2 of 6 places it took a host atom's site.", "r²SCAN": -0.39, "PBEsol": -0.43, "RPBE": -0.33}, {"member": "Bi", "note": "In 3 of 6 places it took a host atom's site.", "r²SCAN": 0.55, "PBEsol": 0.38, "RPBE": 0.64}]}, {"quantity": "the mean barrier of the lowest single hop that was found from where it came to rest, in eV", "methods_and_checks": ["Plane-wave PAW DFT, on paths that a learned potential proposed, in cells of 100 to 120 atoms that learned potentials quenched. The other methods are single points on them, and PBEsol's and RPBE's are scaled to their own volumes. This missed its check. In 16 scored cases in glasses of metals alone, the main method's mean barrier was on average 48% from the measured activation energy of diffusion (Hahn et al., 1987; Dörner and Mehrer, 1991; Sharma et al., 1994; Faupel et al., 2003; Rigoni et al., 2024), and too low in all, where our mark was 20%. So these single hops' barriers and rates shouldn't be taken for those of long-range diffusion. Changes between guests in one glass were off by a mean of 0.18 eV, or 65% of their measured size, and 8 of the 8 over 0.3 eV had the right sign. Ag's mean barrier in CuZr was 32% over a doubtful measurement that we had set aside beforehand. No solution energy was checked. Sites differ, so in nitrides and carbides a case's mean solution energy has a standard error of about 0.24 eV (34% of its typical size), and its mean barrier one of 0.23 eV (18%). In other hosts those are 0.16 eV (26%) and 0.18 eV (16%)."], "members": [{"member": "Li", "note": "In 2 of 6 places it took a host atom's site.", "r²SCAN": 0.88, "PBEsol": 0.88, "RPBE": 0.84}, {"member": "Be", "note": "In 1 of 6 places it took a host atom's site. Its record has doubts on 1 of 6 places.", "r²SCAN": 1.14, "PBEsol": 1.15, "RPBE": 1.07}, {"member": "B", "r²SCAN": 0.72, "PBEsol": 0.75, "RPBE": 0.68}, {"member": "Na", "note": "In 3 of 6 places it took a host atom's site.", "r²SCAN": 1.42, "PBEsol": 1.46, "RPBE": 1.38}, {"member": "Mg", "note": "In 2 of 6 places it took a host atom's site. Its record has doubts on 1 of 6 places.", "r²SCAN": 1.24, "PBEsol": 1.26, "RPBE": 1.18}, {"member": "Al", "note": "In 1 of 6 places it took a host atom's site.", "r²SCAN": 1.08, "PBEsol": 1.11, "RPBE": 1.04}, {"member": "Si", "note": "In 2 of 6 places it took a host atom's site. Its record has doubts on 1 of 6 places.", "r²SCAN": 1.16, "PBEsol": 1.04, "RPBE": 1.04}, {"member": "P", "r²SCAN": 0.75, "PBEsol": 0.75, "RPBE": 0.67}, {"member": "K", "note": "In 3 of 6 places it took a host atom's site.", "r²SCAN": 1.11, "PBEsol": 1.17, "RPBE": 1.07}, {"member": "Ti", "note": "In 2 of 6 places it took a host atom's site. Its record has doubts on 1 of 6 places.", "r²SCAN": 1.14, "PBEsol": 1.23, "RPBE": 1.11}, {"member": "V", "note": "In 2 of 6 places it took a host atom's site. Its record has doubts on 1 of 6 places.", "r²SCAN": 1.18, "PBEsol": 1.21, "RPBE": 1.1}, {"member": "Cr"}, {"member": "Mn"}, {"member": "Fe"}, {"member": "Co"}, {"member": "Ni"}, {"member": "Cu", "note": "In 1 of 6 places it took a host atom's site.", "r²SCAN": 0.64, "PBEsol": 0.66, "RPBE": 0.62}, {"member": "Zn", "note": "In 1 of 6 places it took a host atom's site.", "r²SCAN": 0.9, "PBEsol": 0.87, "RPBE": 0.82}, {"member": "Ga", "note": "In 1 of 6 places it took a host atom's site.", "r²SCAN": 0.96, "PBEsol": 0.98, "RPBE": 0.9}, {"member": "Ge", "note": "In 1 of 6 places it took a host atom's site.", "r²SCAN": 1.18, "PBEsol": 1.17, "RPBE": 1.09}, {"member": "Y", "note": "In 4 of 6 places it took a host atom's site.", "r²SCAN": 1.51, "PBEsol": 1.61, "RPBE": 1.48}, {"member": "Zr", "note": "In 4 of 6 places it took a host atom's site. Its record has doubts on 1 of 6 places.", "r²SCAN": 1.15, "PBEsol": 1.23, "RPBE": 1.09}, {"member": "Nb", "note": "In 3 of 6 places it took a host atom's site. Its record has doubts on 1 of 6 places.", "r²SCAN": 1.28, "PBEsol": 1.28, "RPBE": 1.18}, {"member": "Mo", "note": "In 1 of 6 places it took a host atom's site. Its record has doubts on 1 of 6 places.", "r²SCAN": 1.04, "PBEsol": 1.09, "RPBE": 0.99}, {"member": "Ru", "note": "In 1 of 6 places it took a host atom's site.", "r²SCAN": 0.99, "PBEsol": 1.02, "RPBE": 0.95}, {"member": "Rh", "note": "In 2 of 6 places it took a host atom's site.", "r²SCAN": 0.91, "PBEsol": 0.95, "RPBE": 0.85}, {"member": "Pd", "note": "5 of 6 places gave a value. In 2 of 6 places it took a host atom's site.", "r²SCAN": 1.01, "PBEsol": 1.01, "RPBE": 0.93}, {"member": "Ag", "note": "In 1 of 6 places it took a host atom's site.", "r²SCAN": 1.0, "PBEsol": 1.02, "RPBE": 0.94}, {"member": "In", "note": "In 5 of 6 places it took a host atom's site. Its record has doubts on 2 of 6 places.", "PBEsol": 1.75, "RPBE": 1.56}, {"member": "Sn", "note": "In 3 of 6 places it took a host atom's site. Its record has doubts on 1 of 6 places.", "r²SCAN": 1.19, "PBEsol": 1.25, "RPBE": 1.11}, {"member": "Sb", "note": "In 4 of 6 places it took a host atom's site.", "r²SCAN": 1.21, "PBEsol": 1.23, "RPBE": 1.13}, {"member": "La", "note": "In 4 of 6 places it took a host atom's site.", "r²SCAN": 1.34, "PBEsol": 1.41, "RPBE": 1.33}, {"member": "Hf", "note": "In 2 of 6 places it took a host atom's site.", "r²SCAN": 1.33, "PBEsol": 1.39, "RPBE": 1.28}, {"member": "W", "note": "In 2 of 6 places it took a host atom's site. Its record has doubts on 1 of 6 places.", "r²SCAN": 1.01, "PBEsol": 1.18, "RPBE": 1.0}, {"member": "Re", "note": "In 1 of 6 places it took a host atom's site.", "r²SCAN": 1.15, "PBEsol": 1.18, "RPBE": 1.09}, {"member": "Ir", "note": "In 1 of 6 places it took a host atom's site.", "r²SCAN": 1.11, "PBEsol": 1.2, "RPBE": 1.07}, {"member": "Pt", "note": "In 1 of 6 places it took a host atom's site.", "r²SCAN": 1.13, "PBEsol": 1.11, "RPBE": 1.02}, {"member": "Au", "note": "In 2 of 6 places it took a host atom's site.", "r²SCAN": 1.02, "PBEsol": 1.02, "RPBE": 0.92}, {"member": "Bi", "note": "In 3 of 6 places it took a host atom's site.", "r²SCAN": 1.24, "PBEsol": 1.37, "RPBE": 1.21}]}, {"quantity": "the mean energy at that hop's top, against the guest's element, in eV", "methods_and_checks": ["Plane-wave PAW DFT, on paths that a learned potential proposed, in cells of 100 to 120 atoms that learned potentials quenched. The other methods are single points on them, and PBEsol's and RPBE's are scaled to their own volumes. This missed its check. In 16 scored cases in glasses of metals alone, the main method's mean barrier was on average 48% from the measured activation energy of diffusion (Hahn et al., 1987; Dörner and Mehrer, 1991; Sharma et al., 1994; Faupel et al., 2003; Rigoni et al., 2024), and too low in all, where our mark was 20%. So these single hops' barriers and rates shouldn't be taken for those of long-range diffusion. Changes between guests in one glass were off by a mean of 0.18 eV, or 65% of their measured size, and 8 of the 8 over 0.3 eV had the right sign. Ag's mean barrier in CuZr was 32% over a doubtful measurement that we had set aside beforehand. No solution energy was checked. Sites differ, so in nitrides and carbides a case's mean solution energy has a standard error of about 0.24 eV (34% of its typical size), and its mean barrier one of 0.23 eV (18%). In other hosts those are 0.16 eV (26%) and 0.18 eV (16%)."], "members": [{"member": "Li", "note": "In 2 of 6 places it took a host atom's site.", "r²SCAN": 1.41, "PBEsol": 1.35, "RPBE": 1.31}, {"member": "Be", "note": "In 1 of 6 places it took a host atom's site. Its record has doubts on 1 of 6 places.", "r²SCAN": 0.56, "RPBE": 0.5}, {"member": "B", "r²SCAN": -0.06, "PBEsol": -0.05, "RPBE": -0.03}, {"member": "Na", "note": "In 3 of 6 places it took a host atom's site.", "r²SCAN": 3.35, "PBEsol": 3.43, "RPBE": 3.32}, {"member": "Mg", "note": "In 2 of 6 places it took a host atom's site. Its record has doubts on 1 of 6 places.", "r²SCAN": 1.73, "PBEsol": 1.67, "RPBE": 1.61}, {"member": "Al", "note": "In 1 of 6 places it took a host atom's site.", "r²SCAN": 0.33, "PBEsol": 0.33, "RPBE": 0.3}, {"member": "Si", "note": "In 2 of 6 places it took a host atom's site. Its record has doubts on 1 of 6 places.", "r²SCAN": -0.08, "RPBE": -0.13}, {"member": "P", "r²SCAN": -1.27, "PBEsol": -1.3, "RPBE": -1.09}, {"member": "K", "note": "In 3 of 6 places it took a host atom's site.", "r²SCAN": 4.97, "PBEsol": 4.9, "RPBE": 5.02}, {"member": "Ti", "note": "In 2 of 6 places it took a host atom's site. Its record has doubts on 1 of 6 places.", "r²SCAN": 1.05, "PBEsol": 1.02, "RPBE": 1.02}, {"member": "V", "note": "In 2 of 6 places it took a host atom's site. Its record has doubts on 1 of 6 places.", "r²SCAN": 1.37, "PBEsol": 1.41, "RPBE": 1.32}, {"member": "Cr"}, {"member": "Mn"}, {"member": "Fe"}, {"member": "Co"}, {"member": "Ni"}, {"member": "Cu", "note": "In 1 of 6 places it took a host atom's site.", "r²SCAN": 0.81, "PBEsol": 0.71, "RPBE": 0.74}, {"member": "Zn", "note": "In 1 of 6 places it took a host atom's site.", "r²SCAN": 0.7, "PBEsol": 0.64, "RPBE": 0.68}, {"member": "Ga", "note": "In 1 of 6 places it took a host atom's site.", "r²SCAN": 0.26, "PBEsol": 0.19, "RPBE": 0.29}, {"member": "Ge", "note": "In 1 of 6 places it took a host atom's site.", "r²SCAN": 0.08, "RPBE": 0.1}, {"member": "Y", "note": "In 4 of 6 places it took a host atom's site.", "r²SCAN": 2.29, "PBEsol": 2.24, "RPBE": 2.16}, {"member": "Zr", "note": "In 4 of 6 places it took a host atom's site. Its record has doubts on 1 of 6 places.", "r²SCAN": 1.21, "PBEsol": 1.14, "RPBE": 1.11}, {"member": "Nb", "note": "In 3 of 6 places it took a host atom's site. Its record has doubts on 1 of 6 places.", "r²SCAN": 1.76, "PBEsol": 1.75, "RPBE": 1.64}, {"member": "Mo", "note": "In 1 of 6 places it took a host atom's site. Its record has doubts on 1 of 6 places.", "r²SCAN": 1.91, "PBEsol": 1.79, "RPBE": 1.75}, {"member": "Ru", "note": "In 1 of 6 places it took a host atom's site.", "r²SCAN": 0.88, "PBEsol": 0.85, "RPBE": 0.8}, {"member": "Rh", "note": "In 2 of 6 places it took a host atom's site.", "r²SCAN": 0.18, "PBEsol": 0.2, "RPBE": 0.12}, {"member": "Pd", "note": "5 of 6 places gave a value. In 2 of 6 places it took a host atom's site.", "r²SCAN": 0.35, "PBEsol": 0.27, "RPBE": 0.25}, {"member": "Ag", "note": "In 1 of 6 places it took a host atom's site.", "r²SCAN": 1.53, "PBEsol": 1.36, "RPBE": 1.43}, {"member": "In", "note": "In 5 of 6 places it took a host atom's site. Its record has doubts on 2 of 6 places.", "PBEsol": 1.71, "RPBE": 1.72}, {"member": "Sn", "note": "In 3 of 6 places it took a host atom's site. Its record has doubts on 1 of 6 places.", "r²SCAN": 0.8, "PBEsol": 0.82, "RPBE": 0.86}, {"member": "Sb", "note": "In 4 of 6 places it took a host atom's site.", "r²SCAN": 0.87, "PBEsol": 0.82, "RPBE": 0.93}, {"member": "La", "note": "In 4 of 6 places it took a host atom's site.", "r²SCAN": 2.63, "PBEsol": 2.49, "RPBE": 2.53}, {"member": "Hf", "note": "In 2 of 6 places it took a host atom's site.", "r²SCAN": 1.01, "PBEsol": 0.98, "RPBE": 0.99}, {"member": "W", "note": "In 2 of 6 places it took a host atom's site. Its record has doubts on 1 of 6 places.", "r²SCAN": 2.14, "PBEsol": 2.14, "RPBE": 2.0}, {"member": "Re", "note": "In 1 of 6 places it took a host atom's site.", "r²SCAN": 1.8, "PBEsol": 1.75, "RPBE": 1.7}, {"member": "Ir", "note": "In 1 of 6 places it took a host atom's site.", "r²SCAN": 0.12, "PBEsol": 0.24, "RPBE": 0.11}, {"member": "Pt", "note": "In 1 of 6 places it took a host atom's site.", "r²SCAN": -0.41, "PBEsol": -0.38, "RPBE": -0.4}, {"member": "Au", "note": "In 2 of 6 places it took a host atom's site.", "r²SCAN": 0.64, "PBEsol": 0.59, "RPBE": 0.59}, {"member": "Bi", "note": "In 3 of 6 places it took a host atom's site.", "r²SCAN": 1.8, "PBEsol": 1.75, "RPBE": 1.85}]}]}